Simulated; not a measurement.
{"title": "Diffusion of Ni through Nb₂N, by Nb vacancies", "series": ["Guests in Nb₂N, on the Nb site", "Ni in conducting nitrides, on a metal's site"], "method": "Plane-wave PAW DFT in our DFT code, in a neutral periodic cell of the ideal crystal, of fixed size, at 0 K, with no zero-point energy or spin–orbit coupling. The learned potential PET-OMat-S 1.0 proposed starting structures, and gives none of the values. r²SCAN relaxed them with quicker settings: a 2×2×2 k-mesh, a smearing of 0.2 eV, coarser grids, larger cores for a host's late metals, and plane waves that fade out around 390 eV. r²SCAN's energies are single points at those structures, on a 6×6×6 mesh (interpolated from a coarser one) with that cutoff at 510 eV and a search for lower electronic and magnetic states, and are extrapolated from a smearing of 0.1 eV to none. PBEsol, RPBE and optB86b-vdW gave single points on the coarse mesh, with spin only where r²SCAN has moments and with those structures stretched to each one's own lattice, and take r²SCAN's correction for the mesh. HSE06 did likewise at r²SCAN's lattice, for r²SCAN's lowest form and highest saddle alone, though a hybrid on so coarse a mesh is unreliable in a conductor.", "search": "The potential found 23 forms and tried 98 paths between them. r²SCAN then made 19 relaxations, screened the saddles that could matter by single points, and made 11 climbing-image elastic bands, from bent starts. No saddle's vibrations were calculated. The search allows one vacancy, within 5.5 Å of the guest, and at most one host atom on a wrong site, so it leaves out clusters of vacancies. This is diffusion through the perfect lattice, while in a real film grain boundaries are often much faster.", "definitions": "The migration barrier is the highest saddle of the lowest path found on which the guest can travel without end, over the defect's lowest form. The pair has to travel as a whole, so the vacancy must also get round the guest, or leave it and come back. A binding energy is positive where the two attract. The activation energies are the highest saddle over the lone guest on its site, with and without the cost of making the vacancy, and hold at low temperature while few guests are paired. But where a vacancy costs less than the binding energy, most guests on these sites are paired in equilibrium, so the one with equilibrium vacancies counts from the pair, and equals the migration barrier. Clusters aren't allowed for. A guest that prefers another sort of site has to pay that difference too. A removed host atom goes to a reservoir at either of two limits. Each is where the host meets that pure element (body-centred cubic Nb; N₂ gas) or, if that comes first, where the other element's vacancies cost nothing. Each method has its own limits, which are named as in r²SCAN. These are outer bounds, which ignore antisites, the host's other compounds and any that the guest would form. A relaxation volume is by how much the defect would swell the crystal at a fixed shape (which the bulk modulus also assumes), and directions are on the conventional cell's three axes.", "known_errors": "Against measurements, the main method's activation energies with equilibrium vacancies, taken at a pure element's chemical potential or midway between the two and not at these records' narrower limits, were 51% off on average (2.25 eV, and at worst 101% too high, for Mo in MoSi₂) for 10 cases in TiC, ZrC, NbC, NiAl, MoSi₂, TiSi₂, CoSi₂ and TiN, and 9 were too high. That misses our mark for the values. The other functionals erred alike. The cell's size and the search's limits explain a part. The rest, which wasn't tested, is probably that real samples are off stoichiometry, and diffuse by clusters of defects or along boundaries. So diffusion in a real film may be many decades faster. The barrier wasn't checked apart from the other terms. In tests, a final mesh 1.6 times as dense moved 9 barriers by 0.01 eV on average (0.4% of their size, and 0.03 eV at most), and 21 vacancies' formation energies by 0.03 eV on average (1.4% of their size, and 0.13 eV at most). Cells of twice the size moved 14 barriers by 0.09 eV on average (3.0% of their size, and 0.39 eV at most), and 12 vacancies' formation energies by 0.07 eV on average (2.3% of their size, and 0.29 eV at most). VASP in our DFT code's place moved 7 barriers by 0.01 eV on average (0.3% of their size, and 0.02 eV at most), and 4 vacancies' formation energies by 0.01 eV on average (0.3% of their size, and 0.02 eV at most). The search can miss a lower path or form. Of 53 routes that a test searched again, twice as hard and with other potentials, 4 ended with a saddle or a resting form over 0.1 eV lower, and 2 with one that much higher, by up to 23% of the barrier. Binding energies are less sure in proportion. The denser mesh moved 7 of them by 0.03 eV on average (9% of their size, and 0.06 eV at most), and the larger cells moved 10 by 0.04 eV (10%, and 0.14 eV at most).", "host": {"name": "Nb₂N", "structure": "ε-Fe₂N type, a hexagonal metal with half its octahedral holes filled", "space_group": "P-31m (162)", "r²SCAN lattice constants, Å": [5.304, 5.304, 4.977], "r²SCAN bulk modulus, GPa": 270, "supercell": "108 sites, at least 11.72 Å from their images", "formation energy, eV per atom": {"r²SCAN": -1.05, "PBEsol": -1.07, "RPBE": -0.81, "optB86b-vdW": -1.05}, "r²SCAN mean Bader charges, e": {"Nb": 0.89, "N": -1.78}, "r²SCAN chemical potentials, in eV from the pure elements'": {"Nb-rich": {"Nb": 0.0, "N": -3.15}, "N-rich": {"Nb": -1.58, "N": 0.0}}}, "values": {"migration barrier, eV": {"r²SCAN": 2.95, "PBEsol": 2.97, "RPBE": 2.83, "optB86b-vdW": 2.87, "HSE06": 3.14}, "vacancy's formation energy, eV": {"against pure Nb": {"r²SCAN": 2.93, "PBEsol": 3.18, "RPBE": 2.66, "optB86b-vdW": 3.1}, "Nb-rich": {"r²SCAN": 2.93, "PBEsol": 3.18, "RPBE": 2.66, "optB86b-vdW": 3.1}, "N-rich": {"r²SCAN": 1.35, "PBEsol": 1.58, "RPBE": 1.44, "optB86b-vdW": 1.52}}, "activation energy with equilibrium vacancies, eV": {"Nb-rich": {"r²SCAN": 5.48, "PBEsol": 5.75, "RPBE": 5.11, "optB86b-vdW": 5.58}, "N-rich": {"r²SCAN": 3.9, "PBEsol": 4.14, "RPBE": 3.89, "optB86b-vdW": 4.01}}, "binding energy of the lowest pair, eV": {"r²SCAN": 0.41, "PBEsol": 0.4, "RPBE": 0.38, "optB86b-vdW": 0.39}, "activation energy at a fixed concentration of vacancies, eV": {"r²SCAN": 2.55, "PBEsol": 2.56, "RPBE": 2.46, "optB86b-vdW": 2.49}, "r²SCAN binding energy of a pair 5.3 Å apart, partly with the quicker settings, eV": 0.0, "the path's highest hop that moves the guest": {"in which": "the guest moves 3.51 Å", "its top over the lowest pair, eV": {"r²SCAN": 1.58, "PBEsol": 1.59, "RPBE": 1.37, "optB86b-vdW": 1.43}}, "directions": "That barrier is for travel within the (0 0 1) plane or any equivalent. A vacancy that goes further than 5.5 Å from the guest wasn't tried, and might open more directions at that barrier.", "migration barrier in all three dimensions (an upper bound), eV": {"r²SCAN": 3.07, "PBEsol": 3.06, "RPBE": 2.9, "optB86b-vdW": 2.93}, "agreement": "r²SCAN, PBEsol, RPBE and optB86b-vdW put the migration barrier from 2.83 to 2.97 eV, a spread of 5% of r²SCAN's value."}, "rates": {"about": "Each is log₁₀ of a rate in s⁻¹, as ν exp(−E/kT) with that functional's energy. ν is 4.1 THz, the frequency in a sine-shaped well of the limiting hop's r²SCAN height, length and mass. That leaves out the entropy and the number of equivalent hops, which can add two or more decades, and an error of 0.1 eV is 0.75 decades at 400 °C.", "one pair's passages over the highest saddle": {"100 °C": {"r²SCAN": -27.3, "PBEsol": -27.4, "RPBE": -25.7, "optB86b-vdW": -26.2}, "400 °C": {"r²SCAN": -9.5, "PBEsol": -9.6, "RPBE": -8.6, "optB86b-vdW": -8.9}, "800 °C": {"r²SCAN": -1.3, "PBEsol": -1.3, "RPBE": -0.7, "optB86b-vdW": -0.9}}}, "the lowest form, in r²SCAN": {"form": "The guest is on a site of Nb, 0.35 Å from its centre. Empty site: Nb (3.3 Å from the guest).", "guest's nearest atoms' distances, Å": {"N": [1.95, 2.01, 2.45]}, "guest's Bader charge, e": 0.06, "guest's Bader volume, Å³": 14.1, "guest's moment, μB": 0.0, "relaxation volume, Å³": -7.8, "atoms around the guest (x y z from it, Å)": "N -0.51 1.35 1.31; N -0.55 -1.57 -1.11; N 2.14 -0.09 -1.19; Nb -2.30 1.43 0.09; Nb -2.29 -1.62 0.10; Nb -1.43 -0.12 -2.42; Nb 0.32 2.90 0.08; Nb -1.42 -0.14 2.56; Nb 1.23 1.39 -2.41; Nb 1.21 -1.61 -2.37; Nb 0.33 -3.12 0.11; Nb 1.23 1.38 2.55; Nb 2.94 1.39 0.09; Nb 2.94 -1.61 0.09; N -3.20 -0.10 -1.16"}, "the highest saddle, in r²SCAN": {"on a hop in which": "an atom of Nb moves 2.99 Å", "that atom's nearest atoms' distances, Å": {"N": [2.04, 2.33, 2.57], "Ni": [2.59]}, "guest's nearest atoms' distances, Å": {"N": [1.96, 1.98, 2.5]}, "guest's Bader charge, e": -0.03, "guest's Bader volume, Å³": 12.4, "guest's moment, μB": 0.0, "relaxation volume, Å³": -6.4, "atoms around the guest (x y z from it, Å)": "N 1.63 -0.34 -1.03; N -0.89 1.01 1.46; N -1.04 -1.98 -1.13; Nb -0.36 -1.08 2.33; Nb -0.10 2.67 0.21; Nb 0.79 1.16 -2.32; Nb 2.55 1.15 0.20; Nb -2.67 1.06 0.31; Nb -1.86 -0.41 -2.29; Nb 0.76 -1.90 -2.24; Nb 0.83 1.28 2.66; Nb 2.46 -1.87 0.25; Nb -2.71 -1.93 0.17; N 1.66 2.70 -1.04; Nb -0.10 -3.36 0.22"}, "path": {"about": "Energies here are r²SCAN's with the quicker settings, over form A, which is the lowest with the final ones. These hops can be repeated without end, and each round advances the guest by 2.65 Å along [1 0 0] on average.", "forms": {"A": {"energy, eV": 0.0, "form": "The guest is on a site of Nb, 0.35 Å from its centre. Empty site: Nb (3.3 Å from the guest)."}, "B": {"energy, eV": 0.5, "form": "The guest is on a site of Nb, 0.58 Å from its centre. Empty site: Nb (2.5 Å from the guest)."}, "C": {"energy, eV": 0.57, "form": "The guest lies off the sites, 1.56 Å from the nearest. Empty sites: Nb (1.6 Å from the guest), Nb (1.6 Å from the guest)."}}, "hops": [{"from": "A", "to": "B", "in which": "an atom of Nb moves 2.99 Å", "top, eV": 2.9}, {"from": "B", "to": "C", "in which": "the guest moves 1.04 Å", "top, eV": 0.63}, {"from": "C", "to": "B", "in which": "the guest moves 1.04 Å", "top, eV": 0.63}, {"from": "B", "to": "A", "in which": "an atom of Nb moves 2.99 Å", "top, eV": 2.9}, {"from": "A", "to": "A", "in which": "the guest moves 3.51 Å", "top, eV": 1.54}]}, "run_times": ["r²SCAN relaxation of the perfect supercell, in our DFT code (108 atoms): 61 s on 16 vCPUs (AMD EPYC).", "r²SCAN single points at the full cutoff, on the fine mesh with a search for lower electronic states, and on the coarse mesh, in our DFT code, 11 runs (107 to 108 atoms): 606 to 1,139 s each on 16 vCPUs (AMD EPYC, Intel Xeon).", "single points in PBEsol, RPBE, optB86b-vdW, in our DFT code, 4 runs (107 to 108 atoms): 134 to 1,215 s each on 8 vCPUs (AMD EPYC).", "relaxations of a reference crystal or molecule in each functional, in our DFT code, 8 runs (1 to 9 atoms): 7 to 87 s each on 8 vCPUs (AMD EPYC).", "a search for forms and paths with the learned potential PET-OMat-S 1.0, which only proposes structures (107 atoms): 1,031 s on 8 vCPUs (AMD EPYC).", "a stretch of the search for the lowest path, which is many r²SCAN relaxations and elastic bands, in our DFT code, 3 runs (107 atoms): 637 to 3,184 s each on 16 vCPUs (AMD EPYC).", "single points in HSE06, in our DFT code (107 atoms): 58 s on one H100.", "a search for single sites' forms with the learned potential PET-OMat-S 1.0, which only proposes structures, 2 runs (107 to 108 atoms): 100 to 229 s each on 4 vCPUs (AMD EPYC, Intel Xeon).", "r²SCAN relaxations of one site, in our DFT code, 2 runs (107 to 108 atoms): 442 to 447 s each on 8 vCPUs (AMD EPYC, Intel Xeon)."]}